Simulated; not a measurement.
{"property": "XPS core-level shifts at a defect", "host": "bixbyite In₂O₃", "formula": "In2O3", "space_group": "Ia-3", "defect": "Hf on a site of In next to an interstitial O", "symbol": "Hf_In–O_i(+1)", "charge": 1, "series": ["Core-level shifts of Hf in bixbyite In₂O₃", "Core-level shifts of the host's atoms around a guest on a site of In next to an interstitial O in bixbyite In₂O₃"], "method": "Every value is calculated by DFT, and not measured, in the plane-wave PAW program VASP 6.6.1. The cell has 160 sites, on a lattice from r²SCAN in our DFT code, with one mean-value k-point, a cutoff of 410 eV and the PAW files Hf_sv_GW, In_d and O. The start is the lowest state of this charge in an earlier search of many sites, shapes and spins, in r²SCAN and HSE06. Its relaxation is in the meta-GGA r²SCAN, as a closed shell. That state's bonds, charges and core levels are used to choose at most three atoms, within 5.5 Å of the defect. On that structure, r²SCAN, the screened hybrid HSE06 and the GGA PBEsol give each one's binding energy as the difference of two total energies (ΔSCF), without and with a whole core hole. Its electron leaves the cell, the valence electrons relax, and the atoms and the other core electrons are held. The hole has no spin, and there is no spin–orbit coupling. Such an energy holds a constant of the PAW file, so only its shift is given, from a reference in the same supercell. Our own code aligns each cell with the perfect one by its far atoms' core levels, and takes out the potential of a charged defect's images, as Kumagai and Oba's point charges (Phys. Rev. B 89, 195205) in the crystal's calculated static permittivity. Bader charges are from critic2, with the smooth valence density summed in the whole density's basins, so they can differ from all-electron ones. The warm-ups start from neutral atoms' density, which in a charged cell draws a harmless warning from VASP's mixer (BRMIX).", "definitions": "A positive shift is to a higher binding energy. It's that between two peaks of one sample, with one Fermi level, in the limit of few defects. A defect that moves the Fermi level also moves all the peaks together, which isn't counted. A charged defect's own potential is counted, with no screening by free carriers or by a nearby defect of the other sign. The initial-state part is from the Kohn–Sham core level in the ground state, and the screening part is the rest, which is negative where the electrons screen the hole better than at the reference. The final state is the one that an SCF with a closed shell reached, and there are no satellites, widths or intensities. Few atoms lie beside a dilute defect, so a shift doesn't show that its peak could be seen. A small v is a vacancy.", "lab_check": "This method missed its lab check, whose mark was a mean miss of 25%. On 36 shifts of a host's atom with one or two known bonds changed, r²SCAN's mean miss was 0.63 eV, or 56% of the measured shifts' mean size (59% in HSE06 and 52% in PBEsol). Of the 34 that were measured at 0.3 eV or more, it gave 33 the right sign and 1 almost no shift, but it gave the smaller shift of Si–H in silicon the wrong sign. All are lines of O, C, Si, Ge or As, so no metal's line was checked, and none was measured at a lone defect in a bulk crystal. They are of the same bond at a surface, at an interface or in a film, where its strain, screening and charge differ. Our shift was too large in 13 of the 14 where our defect was charged (mostly O–H), and too small in 15 of the 22 where it was neutral. On 6 shifts between two forms of a guest, mostly in heavily doped or implanted samples, r²SCAN's mean miss was 2.55 eV (89%), with every sign right. Most of that miss is from two shifts in SiO₂ between forms of opposite charge, which it made about 2.5 times too large.", "known_error": "In our tests in r²SCAN, a cell about twice as large moved 35 shifts at 16 charged defects by a mean 0.02 eV (1.5% of their mean size) and at most 0.08, and 12 shifts at 6 neutral ones by a mean 0.04 eV (6%) and at most 0.15, at a deep defect in silicon. A cutoff of 600 eV with harder PAW files for the light elements moved 20 shifts by a mean 0.01 eV (0.7%). Like atoms' core levels in the perfect cells differ by up to 0.04 eV, and mostly by under 0.01, so a shift of under 0.1 eV means little. Searching 61 defects again, with three times the random moves, found a lower state at 7 of their 183 stable charges (4%).", "notes": ["In our tests on a few gas molecules, this PAW file for Hf, with its frozen core, made Hf 4f shifts from the HfO₂ molecule's line about 0.3 eV (19%) larger than all-electron ΔSCF's in PySCF."], "lines": [{"line": "Hf 4f", "atom": "Hf2", "which": "the defect's own Hf", "neighbours_in_r²SCAN": "7 O at 2.08 to 2.19 Å", "Bader_charge_in_r²SCAN_e": 2.62, "against": "the line of Hf_In(+1) in the same crystal", "shift_eV": {"r²SCAN": -0.16, "HSE06": -0.16, "PBEsol": -0.17}, "agreement_between_methods": "The three methods agree on the sign. They span 0.01 eV, or 6% of their mean size.", "parts_in_r²SCAN_eV": {"initial_state": -0.16, "screening": 0.0}, "alignment_and_images_included_in_r²SCAN_eV": 0.04, "reference_sites_in_r²SCAN": [{"neighbours": "6 O at 2.06 to 2.17 Å", "Bader_charge_e": 2.62}]}, {"line": "O 1s", "atom": "O1", "which": "part of the defect itself, on no site of O's own or sharing one", "neighbours_in_r²SCAN": "1 O at 1.48 Å, 1 Hf at 2.08 Å and 1 In at 2.13 Å", "Bader_charge_in_r²SCAN_e": -0.68, "against": "the line of O in the perfect crystal", "shift_eV": {"r²SCAN": 2.61, "HSE06": 2.79, "PBEsol": 2.45}, "agreement_between_methods": "The three methods agree on the sign. They span 0.34 eV, or 13% of their mean size.", "parts_in_r²SCAN_eV": {"initial_state": 2.14, "screening": 0.47}, "alignment_and_images_included_in_r²SCAN_eV": 0.32, "reference_sites_in_r²SCAN": [{"neighbours": "4 In at 2.13 to 2.23 Å", "Bader_charge_e": -1.29}]}, {"line": "O 1s", "atom": "O3", "which": "of the O at and around the defect, the one with the largest initial-state shift, which is bonded to the defect's own O", "neighbours_in_r²SCAN": "1 O at 1.48 Å, 1 Hf at 2.12 Å and 2 In at 2.18 to 2.30 Å", "Bader_charge_in_r²SCAN_e": -0.73, "against": "the line of O in the perfect crystal", "shift_eV": {"r²SCAN": 2.98, "HSE06": 3.12, "PBEsol": 2.84}, "agreement_between_methods": "The three methods agree on the sign. They span 0.28 eV, or 9% of their mean size.", "parts_in_r²SCAN_eV": {"initial_state": 2.64, "screening": 0.34}, "alignment_and_images_included_in_r²SCAN_eV": 0.32, "reference_sites_in_r²SCAN": [{"neighbours": "4 In at 2.13 to 2.23 Å", "Bader_charge_e": -1.29}]}], "structure_in_r²SCAN": {"shape": "One O lies between the sites, with 1 O at 1.48 Å, 1 Hf at 2.08 Å and 1 In at 2.13 Å. One Hf lies on a 6-fold site of In, with 7 O at 2.08 to 2.19 Å. Those two atoms are 2.08 Å apart. Of the host's other atoms, these have drawn apart: In–O from 2.21 to 3.01 Å. The site of In that holds Hf is of kind 2 of 2, which has 6 O at 2.13 to 2.23 Å in the perfect crystal.", "largest_force_eV_per_Å": 0.03, "triplet_above_the_closed_shell_at_this_structure_and_k_point_eV": 2.37, "nearest_and_most_shifted_atoms": {"columns": "atom, x, y and z (Å from the defect's middle), Bader charge (e), and initial-state shift (eV; Hf 4f, In 3d and O 1s) from its own site in the perfect crystal, or for one of the defect's own atoms from its reference", "rows": ["O1 0.112 0.765 -0.696 -0.68 +2.14", "Hf2 -0.112 -0.764 0.697 +2.62 -0.16", "O3 1.348 0.663 0.119 -0.73 +2.64", "O4 -1.099 0.798 1.647 -1.31 +0.36", "O5 -1.597 -1.453 -0.619 -1.30 +0.40", "O6 -1.222 -1.906 2.069 -1.32 +0.43", "O7 1.464 -1.426 1.967 -1.31 +0.41", "In8 0.229 2.393 -2.069 +1.95 +0.24", "O9 1.127 -1.853 -0.739 -1.31 +0.39", "O10 1.562 0.850 -3.031 -1.28 +0.38", "O11 -1.251 1.276 -3.076 -1.27 +0.27", "In12 2.558 -0.327 -1.575 +1.94 +0.53", "O13 -1.246 3.262 -0.808 -1.28 +0.26", "O14 1.535 3.580 -0.737 -1.28 +0.52", "In15 -2.546 -0.311 -2.231 +1.94 +0.39", "In16 2.628 2.340 0.655 +1.95 +0.42", "In17 2.525 -2.868 0.644 +1.94 +0.42", "O18 1.134 3.617 -3.540 -1.27 +0.44"]}, "references": {"Hf_In(+1)": "One Hf lies on a 6-fold site of In, with 6 O at 2.06 to 2.17 Å. The site of In that holds Hf is of kind 2 of 2, which has 6 O at 2.13 to 2.23 Å in the perfect crystal."}, "primitive_cell_Å": ["5.0785 5.0785 5.0785", "5.0785 -5.0785 -5.0785", "-5.0785 5.0785 -5.0785"], "supercell_matrix": [[-1, 1, 0], [-1, -1, -2], [-1, -2, -1]], "nearest_image_Å": 14.4}, "run_times": ["r²SCAN relaxation in VASP, with core levels and a triplet's single point, 2 runs (160 to 161 atoms): 981 to 1,233 s each on 16 vCPUs (AMD EPYC, Intel Xeon).", "r²SCAN relaxation of the perfect cell in VASP, with core levels and Bader charges (160 atoms): 545 s on 16 vCPUs (AMD EPYC).", "r²SCAN single point in VASP, and its Bader charges in critic2, 3 runs (160 to 161 atoms): 425 to 965 s each on 16 vCPUs (AMD EPYC).", "r²SCAN single points without a core hole and with each, in VASP, from a semilocal warm-up, 3 runs (160 to 161 atoms): 545 to 1,999 s each on 16 vCPUs (AMD EPYC).", "HSE06 single point without a core hole, in VASP, from a semilocal warm-up, 3 runs (160 to 161 atoms): 1,614 to 2,681 s each on 16 vCPUs (AMD EPYC, Intel Xeon).", "HSE06 single point with a core hole, in VASP, from a semilocal warm-up, 5 runs (160 to 161 atoms): 2,333 to 2,764 s each on 16 vCPUs (AMD EPYC, Intel Xeon).", "PBEsol single points without a core hole and with each, in VASP, from a semilocal warm-up, 3 runs (160 to 161 atoms): 446 to 1,102 s each on 16 vCPUs (AMD EPYC, Intel Xeon).", "PBEsol single point without a core hole, in VASP, from a semilocal warm-up (160 atoms): 215 s on 16 vCPUs (AMD EPYC)."]}